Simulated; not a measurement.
{"formula": "Nb2RuPd", "space_group": "P4/mmm", "property": "electric field gradients and quadrupole couplings", "method": {"name": "r²SCAN", "program": "our DFT code", "known_error": "In our tests on 74 crystals, 83 quadrupole couplings of various elements lay typically 10% from the measured ones, and within 25% four times in five, though small ones can be far off."}, "notes": ["The gradients are for atoms at rest. Vzz is the tensor's principal value of largest size. A coupling is the size of eQVzz/h, for the isotope's tabulated quadrupole moment Q (Stone, IAEA, INDC(NDS)-0833, 2021).", "The gradient at Pd is what is left of large parts that cancel. In our repeats of gradients over 0.3 × 10²¹ V/m² that passed our other checks, our DFT code's and VASP's sizes differed by over a quarter at 3 of 36 sites of Pd and 12 of 55 of Pt."], "caution": "Some of these results are doubtful; see the notes after them.", "structure": {"cell": {"a": 2.887, "c": 7.687}, "sites": [["Nb", "2g", 0, 0, 0.234], ["Ru", "1c", 0.5, 0.5, 0], ["Pd", "1d", 0.5, 0.5, 0.5]], "relaxed_in": "r²SCAN", "starting_structure": "a calculated one from the Alexandria database"}, "values": {"sites": {"Nb": {"Vzz_1e21_V_per_m2": -0.5, "asymmetry": 0.0, "Vzz_axis": "along c", "isotope": "93Nb", "quadrupole_coupling_size_MHz": 3.91, "highest_NQR_line_MHz": 0.651}, "Ru": {"Vzz_1e21_V_per_m2": 7.64, "asymmetry": 0.0, "isotope": "101Ru", "quadrupole_coupling_size_MHz": 85.0, "highest_NQR_line_MHz": 25.5}, "Pd": {"Vzz_1e21_V_per_m2": 0.59, "asymmetry": 0.0, "isotope": "105Pd", "quadrupole_coupling_size_MHz": 9.47, "highest_NQR_line_MHz": 2.84}}}, "ground_state": {"method": "r²SCAN", "program": "our DFT code", "energy_above_hull_meV_per_atom": 85, "magnetic_order": "none"}, "notes_on_the_results": {"notes": ["By Löwdin's projections, Nb's d orbitals hold 4.24 electrons, and dxy + dx²−y² − (dxz + dyz)/2 − dz² is +0.16, with z along the axis of Vzz. These counts move charge from anions to cations, so they compare only between sites with like neighbours, and to about 0.03 electron. A positive imbalance makes Vzz more positive, but uneven p orbitals, which aren't counted, often outweigh it.", "At Ru and Pd, a coarser mesh of k-points may change the gradient by up to a quarter, or by 0.04 × 10²¹ V/m² where it is small."]}, "run_times": {"this_property": ["Our DFT code, r²SCAN single point with electric field gradients (4 atoms, 15,680 k-points): 17 s on 16 vCPUs (AMD EPYC).", "Our DFT code, r²SCAN single point with electric field gradients (4 atoms, 6,174 k-points): 27 s on 4 vCPUs (AMD EPYC).", "Our DFT code, r²SCAN single point (4 atoms, 3,072 k-points): 22 s on 4 vCPUs (AMD EPYC).", "Together these used 7.8 vCPU-minutes."]}}